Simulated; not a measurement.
{"fragment": "CH3NHCHCH2", "formula": "C3H7N", "face": "CoSi(100)", "about": "Part of a network of reactions for the thermal atomic layer deposition of CoSi on itself. The slab was cut from the crystal at rev-vdW-DF2's lattice (a = 4.419 Å), and is 7.5 Å thick, with its lowest 50% of atoms held and Co and Si outermost. In rev-vdW-DF2 it had the lowest surface energy, by only 1 to 3%, of 29 endings of 6 low-index faces that aren't polar, each in its smallest cell, at chemical potentials midway between those of the film's equilibria with its two neighbouring solids. In rev-vdW-DF2's tests of this slab with Cl, CO and an adatom, a finer k-mesh than the energies' moved an energy of adsorption by up to 0.008 eV (0.5%), a wider cell (where the site was the same) by 0.005 eV (0.3%), and more held layers by 0.01 eV (0.7%), where the percentages are of those energies' mean size. The clean slab has no moment in rev-vdW-DF2, but r²SCAN+rVV10 has a magnetic state that is 20 meV an atom lower, which isn't used.", "method": "Plane-wave PAW DFT. rev-vdW-DF2 made the structures and vibrations, from starts that learned potentials proposed, and r²SCAN+rVV10, optB88-vdW and RPBE are single points on those structures. optB88-vdW is close kin to rev-vdW-DF2, so their agreement shows little, and RPBE has no dispersion, so it binds large fragments too weakly. A star marks what is adsorbed. Each fragment is alone in its cell on a clean face, where a film that grows is crowded and rough. Energies are electronic, with no zero-point energy unless they say so. The slab is Co48Si48, with its lowest 48 atoms held, in a cell of 1.17 nm² by 25 Å, with a dipole correction. Its k-mesh is 2×2 shifted for structures and 3×3 for energies, which are extrapolated from a Gaussian smearing of 0.2 eV. Each energy had a search for lower electronic states. rev-vdW-DF2's also tested for a magnet, and the other methods have spin only where it found one. Free molecules and solids were relaxed in rev-vdW-DF2 too, in cells and meshes of their own, and each method has one cutoff for them and the slab. Atoms count as bonded within 1.22 times the sum of their covalent radii plus 0.1 Å, and hollows of different stacking aren't told apart. Wavenumbers are with the slab held still, so by the reduced mass the stretch of a bond to one of its atoms is too low, by up to about half where that atom is much the lighter.", "search": "The learned potential PET-MAD relaxed 112 starts, which were made by docking it at random sites. It then tried 64 changes to the lowest. Another learned potential relaxed 144 more starts. DFT relaxed 5 of the proposed structures.", "known_errors": ["Against 9 binding energies of H, O and small molecules on Ru, Rh and Ir, derived from measurements, the mean absolute error was 0.33 eV (29% of the mean size) in rev-vdW-DF2, 0.49 (43%) in r²SCAN+rVV10, 0.33 (29%) in optB88-vdW and 0.29 (25%) in RPBE. In rev-vdW-DF2, all of them were too strong. RPBE's error is mostly that of NH₃ and two alkanes, which it binds too weakly or not at all. In rev-vdW-DF2, 7 differences between them of over 0.2 eV (0.61 on average) were 25% off, and 100% had the right sign. So rev-vdW-DF2 missed our pass mark (0.2 eV and 25%, with differences under 50% off and 85% right in sign). Trends between faces are barely tested. No measured case had a halogen, a precursor or a large ligand, or was on Mo or a compound.", "A random 75 early fragments were searched again, about three times as hard and from another seed. In rev-vdW-DF2 that found a state over 0.1 eV lower (3% of a mean formation energy) in 6 of them, by at most 0.8 eV. The larger ones among them had had about 50 to 65 starts on PET-MAD, where later ones have 112."], "adsorption_energy_eV": {"reaction": "CH3NHCHCH2(g) → CH3NHCHCH2*", "rev-vdW-DF2": -1.81, "r²SCAN+rVV10": -2.03, "optB88-vdW": -1.76, "RPBE": -0.71, "range": "1.32 eV, 84% of their mean size (0.27 eV without RPBE)", "signs": "agree"}, "formation_energy_eV": {"reaction": "3 CH4(g) + NH3(g) → CH3NHCHCH2* + 4 H2(g)", "rev-vdW-DF2": 1.79, "r²SCAN+rVV10": 2.03, "optB88-vdW": 1.81, "RPBE": 3.32, "range": "1.53 eV, 68% of their mean size (0.24 eV without RPBE)", "signs": "agree"}, "desorption": {"about": "Whole, by detailed balance with an ideal gas, assuming that every collision sticks with no barrier, on 15 sites a nm². It may react sooner. The adsorbate's atoms vibrate harmonically on a rigid slab, with imaginary modes and those under 50 cm⁻¹ raised to that, which understates the entropy of what is loosely bound.", "°C": [200, 300, 400], "rev-vdW-DF2_zero_point_change_on_adsorbing_eV": 0.08, "free_energy_of_adsorption_at_10_Pa_eV": {"rev-vdW-DF2": [-0.37, -0.08, 0.21], "r²SCAN+rVV10": [-0.58, -0.29, -0.01], "optB88-vdW": [-0.32, -0.03, 0.25], "RPBE": [0.74, 1.03, 1.31]}, "log10_rate_constant_per_s": {"rev-vdW-DF2": [0.1, 3.3, 5.5], "r²SCAN+rVV10": [-2.2, 1.4, 3.9], "optB88-vdW": [0.6, 3.7, 5.9], "RPBE": [11.9, 13.0, 13.8], "range": [14.1, 11.6, 9.9], "range_without_RPBE": [2.8, 2.3, 2.0]}}, "in_rev-vdW-DF2": {"bonded": "C to 1 Co (×2); N to 1 Si", "bonds_to_the_slab_Å": {"C1–Co(s)": [2.03], "C4–Co(s)": [2.04], "N6–Si(s)": [1.99]}, "own_bonds_Å": {"C1–C4": 1.41, "C4–N6": 1.48, "N6–C8": 1.48}, "bader_charge_e": -0.28, "bader_charges_e": {"C1": -0.13, "C4": 0.12, "N6": -1.18, "C8": 0.29}, "work_function_eV": {"clean": 4.79, "with_it": 3.87}, "d_band_centre_of_the_bonded_atoms_when_clean_eV": -1.05, "largest_move_of_a_slab_atom_Å": 0.2, "wavenumbers_cm-1": "68 126 138 193 228 277 333 416 519 538 723 794 833 903 976 990 1065 1122 1149 1212 1331 1387 1399 1438 1443 1464 2950 3026 3031 3044 3046 3113 3296", "poses_and_their_eV_above_it_on_the_structures_mesh": [["C to 1 Co (×2); N to 1 Si", 0.0], ["C to 1 Co (×2); N to 1 Si", 0.03], ["C to 1 Si; C to 1 Co; N to 1 Co", 0.14], ["C to 1 Si; C to 1 Co; N to 1 Co", 0.17]], "structure_Å": "C1 0.00 0.00 1.99; H2 -0.03 1.09 2.10; H3 0.89 -0.47 2.41; C4 -1.19 -0.76 1.94; H5 -1.24 -1.77 2.35; N6 -2.51 -0.08 1.93; H7 -3.24 -0.80 1.98; C8 -2.74 0.95 2.97; H9 -2.56 0.53 3.98; H10 -2.07 1.80 2.80; H11 -3.78 1.30 2.88; Co(s) -0.33 -0.64 0.09; Si(s) -2.57 0.49 0.03"}, "run_times": ["a search for a fragment's poses with the learned potential PET-MAD (107 atoms): 721 s on 16 vCPUs (AMD EPYC).", "relaxations with a learned potential, and not DFT (107 atoms): 25 s on one shared H100.", "rev-vdW-DF2 relaxation of a slab, 6 runs (96 to 107 atoms): 26 to 632 s each on 16 vCPUs (AMD EPYC, Intel Xeon).", "rev-vdW-DF2 single point on a slab, with a search for lower electronic states, 3 runs (96 to 107 atoms): 18 to 697 s each on 16 vCPUs (AMD EPYC).", "r²SCAN+rVV10 single point on a slab, with a search for lower electronic states, 2 runs (96 to 107 atoms): 173 to 236 s each on 16 vCPUs (AMD EPYC).", "optB88-vdW single point on a slab, with a search for lower electronic states, 2 runs (96 to 107 atoms): 42 to 79 s each on 16 vCPUs (AMD EPYC).", "RPBE single point on a slab, with a search for lower electronic states, 2 runs (96 to 107 atoms): 36 to 89 s each on 16 vCPUs (AMD EPYC).", "rev-vdW-DF2 force constants of an adsorbate by finite differences in the DFT code, 2 runs (107 atoms): 538 to 1,032 s each on 16 vCPUs (AMD EPYC)."]}